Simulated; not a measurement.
{"formula": "BaSnGe3O9", "space_group": "P-6c2", "property": "second-order optical susceptibility", "method": {"name": "r²SCAN perturbation theory to third order, for the electrons at low frequency with the ions held", "program": "The DFT code, with our own scripts for the figures over directions", "known_error": "In our tests on 17 crystals with gaps over 1.5 eV in r²SCAN, a main entry was typically 15% from the one measured with infrared light and at worst 3 times it, in NaNO₂, and small entries were far rougher."}, "notes": ["The response has local fields but no excitons, and keeps r²SCAN's own gap, which is about 3.7 eV on its k-mesh, though a mesh can miss the band edges.", "d is half of χ⁽²⁾, in Voigt's notation with x along a and z along c. Symmetry, and Kleinman's at low frequency, gives the entries that aren't listed, and all change sign in the inverted crystal.", "A powder's d is Kurtz and Perry's root mean square over orientations, which ignores phase matching. The largest d is a size, without its sign.", "Miller's ratio is the powder's d over the cube of the mean linear susceptibility.", "A direction in square brackets is a lattice vector's.", "The values leave out spin–orbit coupling.", "The remaining notes are on the crystal's structure and ground state.", "The gap in r²SCAN is typically 20 to 30% too narrow, by our tests."], "values": {"powder_d_pm_per_V": 0.19, "largest_d_with_pump_and_harmonic_polarised_alike_pm_per_V": 0.28, "light_polarised_for_that_d": "along [1 −1 0]", "d_pm_per_V": {"d22": 0.28}, "refractive_indices_for_light_polarised": {"across c": 1.743, "along c": 1.738}, "miller_ratio_pm_per_V": 0.023}, "structure": {"cell": {"a": 6.927, "c": 10.302}, "sites": [["Ba", "2a", 0, 0, 0], ["Sn", "2c", "1/3", "2/3", 0], ["Ge", "6k", 0.4453, 0.0389, 0.25], ["O", "6k", 0.3979, 0.268, 0.25], ["O", "12l", 0.0989, 0.4092, 0.1091]], "relaxed_in": "r²SCAN", "starting_structure": "a measured one from the Crystallography Open Database"}, "ground_state": {"method": "r²SCAN", "program": "dft", "energy_above_hull_meV_per_atom": 7, "magnetic_order": "none"}, "run_times": {"this_property": ["r²SCAN DFPT Raman tensors and χ⁽²⁾ with their ground state (28 atoms, 18 k-points, 48-point k-mesh for the density and further k-points of its own for the field's response): 1.9 min on 16 vCPUs (AMD EPYC)."]}}